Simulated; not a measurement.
{"formula": "BiMnO3", "space_group": "C2/c", "property": "relaxed structure and ground state", "method": {"name": "PBEsol", "program": "dft", "in_general": "The crystal is relaxed with density functional theory in a plane-wave PAW code, using PBEsol, a GGA functional, with spin. DFT starts from a learned potential's guess (PET-MAD or PET-OMat) where that lies near the starting structure, and from the starting structure too where the guess goes far. A few collinear magnetic orders are tried wherever a moment survives, and the relaxation keeps the starting symmetry unless such an order lowers it. All this is at 0 K, for perfectly ordered crystals, without zero-point energy, spin–orbit coupling, a Hubbard U or long-range dispersion forces.", "caveats": ["The ground state's runs didn't search the filling of the open d or f shell, so a state of lower energy, perhaps with a gap, may have been missed."]}, "values": {"volume_Å3_per_atom": 11.89, "density_g_per_cm3": 8.71, "formation_energy_eV_per_atom": -1.45, "band_gap_eV": 0.0, "magnetic_order": "ferromagnetic", "net_spin_moment_μB_per_formula_unit": 4.0, "largest_atomic_spin_moment_μB": 3.36}, "structure": {"cell": {"a": 9.486, "b": 5.501, "c": 9.628, "beta": 108.75}, "sites": [["Bi", "8f", 0.1331, 0.2167, 0.6276], ["Mn", "4c", 0.25, 0.25, 0], ["Mn", "4e", 0, 0.236, 0.25], ["O", "8f", 0.0892, 0.1947, 0.0861], ["O", "8f", 0.1531, 0.4639, 0.3725], ["O", "8f", 0.1468, 0.0319, 0.8426]], "relaxed_in": "PBEsol", "starting_structure": "a calculated one from the Materials Project", "before_relaxation": {"space_group": "C2/c", "cell": {"a": 9.709, "b": 5.7, "c": 10, "beta": 110.85}, "sites": [["Bi", "8f", 0.137, 0.2177, 0.6236], ["Mn", "4c", 0.25, 0.25, 0], ["Mn", "4e", 0, 0.213, 0.25], ["O", "8f", 0.096, 0.1747, 0.079], ["O", "8f", 0.1464, 0.4334, 0.3716], ["O", "8f", 0.1494, 0.0433, 0.8344]]}}, "notes_on_the_results": {"notes": ["Relaxed BiMnO₃: space group C2/c, 20 atoms in the primitive cell, 11.89 Å³ per atom, 8.71 g/cm³", "Neighbours: Bi has 8 O at 2.26 to 2.94 Å [2 more O at 3.11 to 3.18 Å]. Mn1 has 6 O (2 at 1.93, 2 at 1.98 and 2 at 2.03 Å) [MnO₆ octahedron, angles 84 to 96°]. Mn2 has 6 O (2 at 1.99 and 4 at 2.03 Å) [MnO₆ octahedron, angles 82 to 102°]. O1 has 2 Mn at 1.98 and 2.03 Å (151° apart) and 2 Bi at 2.31 and 2.43 Å. O2 has 2 Mn at 1.99 and 2.03 Å (162° apart) and 3 Bi (1 at 2.26, 1 at 2.87 and 1 at 2.90 Å). O3 has 2 Mn at 1.93 and 2.03 Å (154° apart) and 3 Bi (1 at 2.27, 1 at 2.66 and 1 at 2.94 Å). The shortest Bi–Mn distance is 3.18 Å, Bi–Bi 3.76 Å and Mn–Mn 3.86 Å.", "Formation energy: −1.450 eV per atom, from rhombohedral Bi (space group R-3m), α-Mn (space group I-43m, taken as ferrimagnetic, unlike the real metal) and O₂ molecules.", "Magnetism: ferromagnetic, with a net moment of 4.00 μB per formula unit (μ₀M = 0.784 T). The pairs that O bridges at over 140° are Mn–O–Mn at 3.86 to 3.97 Å (151 to 162°). The moments within atomic spheres, whose radii are about 0.4 of each atom's shortest bond and so grow with it, are Mn1 3.10, Mn2 3.36, O1 0.05, O2 0.06, O3 0.05 μB.", "This is the lowest state found from 15 collinear starts. On the structure relaxed from parallel spins, rougher runs with fewer k-points give the states these energies in meV per Mn, by the share of pairs that are opposed: parallel, 0; none of Mn1–Mn2 at 3.86 Å, half at 3.88 Å, none at 3.97 Å and half of Mn2–Mn2 at 5.48 Å, +9.0; half of Mn1–Mn2 at 3.86 Å, half at 3.88 Å, half at 3.97 Å and 1/3 of Mn2–Mn2 at 5.48 Å, +38; all of Mn1–Mn2 at 3.86 Å, all at 3.88 Å, all at 3.97 Å and none of Mn2–Mn2 at 5.48 Å, +226. With each relaxed and with the full k-points, the best other state lies 4.2 meV per Mn higher. The best other state turns over less often than the simplest orders do, as with two layers up and two down, or unevenly, as with one spin in four. The lowest of those simplest orders lies at +20 meV per Mn with the full k-points. The list leaves out further states, from +42 up.", "Band gap (PBEsol): none, as the valence and conduction bands overlap, by at least 0.37 eV. The density of states at the Fermi level, averaged over about 0.1 eV, is 0.13 per eV per atom. Its spin polarisation is 100%, in favour of the majority spin. It is a half-metal: the minority spin has a gap of 2.28 eV, with the Fermi level 2.17 eV above the gap's lower edge."]}, "run_times": {"this_calculation": ["PBEsol single point, 8 runs (20 atoms, spin-polarised): from 17 s to 39 s (both of those: 96 k-points, light settings) on 4 vCPUs (Intel Xeon), summing to 3.5 min.", "PBEsol single point, 18 runs (spin-polarised): from 6 s (20 atoms, 108 k-points, light settings) to 2.1 min (20 atoms, 480 k-points) on 16 vCPUs, summing to 8.5 min.", "PBEsol relaxation, 5 runs (spin-polarised): from 19 s (20 atoms, 160 k-points, 8 steps) to 4.2 min (80 atoms, 48 k-points, 9 steps) on 16 vCPUs, summing to 6.9 min.", "PBEsol single point with band energies, 4 runs (20 atoms, 480 k-points, spin-polarised): from 19 s (bands at 15 k-points) to 35 s (bands at 242 k-points) on 16 vCPUs (AMD EPYC), summing to 1.7 min.", "Together these used 4.8 vCPU-hours."]}}